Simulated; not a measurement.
{"formula": "BP", "space_group": "F-43m", "property": "the elastic constants, and the bulk, shear and Young's moduli, in HSE06", "method": {"name": "small strains in HSE06, starting from the crystal as relaxed in HSE06", "program": "dft", "run_in": "HSE06", "as_run": ["The DFT code strained the relaxed crystal in HSE06. Its stresses are corrected for a coarse k-mesh by runs of r²SCAN."], "in_general": "The crystal is relaxed in HSE06, with D3 dispersion if its ground state is in HSE06+D3 or has layers, chains or molecules, and strained slightly along each independent direction, in its magnetic order. Each cell's atoms are relaxed on a coarse k-mesh, and r²SCAN's change of stress on a fine one corrects for that, except in magnetic, correlated or nearly gapless insulators. The moduli are Hill's means at 0 K. The DFT code relaxes the crystal and each strained cell's atoms, and gives the stresses. Our own scripts combine them and fit the constants."}, "notes": ["The DFT code strained the relaxed crystal in HSE06. Its stresses are corrected for a coarse k-mesh by runs of r²SCAN."], "values": {"bulk_modulus_in_HSE06_in_GPa": 174, "shear_modulus_in_HSE06_in_GPa": 175, "Young's_modulus_in_HSE06_in_GPa": 394}, "structure": {"cell": {"a": 4.525}, "sites": [["B", "4a", 0, 0, 0], ["P", "4c", 0.25, 0.25, 0.25]], "relaxed_in": "HSE06", "starting_structure": "a measured one from the Crystallography Open Database"}, "notes_on_the_results": {"notes": ["Elastic constants in GPa (atoms relaxed under strains of about 1%): C₁₁ = 366, C₁₂ = 78.2, C₄₄ = 200.", "A polycrystal, by Hill's mean: bulk modulus 174 GPa, shear modulus 175 GPa, Young's modulus 394 GPa, Poisson's ratio 0.12.", "Held at the hybrid's lattice and not its own, and with its atoms relaxed, r²SCAN gives a bulk modulus of 174 GPa and a shear modulus of 176 GPa."]}, "run_times": {"this_calculation": ["r²SCAN relaxation in a fixed cell for the elastic constants, 3 runs (2 atoms, 9×9×9 k-mesh): from 1 s (1 step) to 5 s (3 steps) on 4 vCPUs (Intel Xeon), summing to 11 s.", "HSE06 relaxation in a fixed cell for the elastic constants, 2 runs (2 atoms, 6×6×6 k-mesh, 2 steps): 4 to 5 s each on 16 vCPUs (Intel Xeon).", "r²SCAN single point for the elastic constants, 4 runs (2 atoms): from 1 s (6×6×6 k-mesh) to 2 s (9×9×9 k-mesh) on 4 vCPUs (Intel Xeon), summing to 6 s.", "Together these used 3.5 vCPU-minutes."]}}